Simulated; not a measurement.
{"formula": "BaSiO3", "space_group": "R-3m", "property": "orbital make-up of the electronic states", "method": {"name": "r²SCAN, with Löwdin's projections of the states", "program": "our DFT code", "known_error": "In our tests on 61 crystals, our DFT code and VASP agreed within 0.05 eV on a centre and 1 point on a share nine times in ten, but another choice of orbitals often changes a share by 10 to 60% of itself, and typically moves a centre by 0.1 eV, or by 0.3 for an early metal's d and 0.7 for a metal's p."}, "notes": ["Our DFT code projects the states on free atoms' orbitals, made orthogonal by Löwdin's method, and our own script averages over energy, so counts and shares are approximate.", "A shell's centre is the mean energy of the middle 80% of its filled states, over all its element's atoms, and its marks are the means around their 10% and 90% points. Its count includes its share of the bonds, so a formally empty shell has one too.", "What a shell has below the lowest energy that is counted, as in the 2s bands of N, O and F, is left out, so its count can be short.", "Energies are from the valence-band top, and states are counted down to −12 eV, or −17 for Ba 5p. A shell may have gaps between its marks, so its centre is a mean and needn't be a level. Weight in a distant band can pull a mark far out, and the centre too.", "The shares of the highest filled and the lowest empty state are means over any states that are degenerate with them. Those within 0.3 eV can differ, since a flatter band nearby can outweigh that state.", "The empty d shell of Ba is projected on for the shares, and not for the counts.", "The d shell of Ba is wide enough to take in part of the neighbours' states, so its weight in the filled states can be too high.", "These states are calculated without spin–orbit coupling, which would split Ba 5p.", "The remaining notes are on the crystal's structure and ground state.", "A real form can lie above another if it is made at high pressure or temperature. DFT can also misrank two forms, as r²SCAN puts rutile above anatase, and hcp Co above bcc.", "The gap in r²SCAN is typically 20 to 30% too narrow, by our tests."], "caution": "Some of these results are doubtful; see the notes after them.", "structure": {"cell": {"a": 5.552, "c": 19.967}, "sites": [["Ba", "3a", 0, 0, 0], ["Ba", "6c", 0, 0, 0.2135], ["Si", "3b", 0, 0, 0.5], ["Si", "6c", 0, 0, 0.3806], ["O", "9e", 0.5, 0, 0], ["O", "18h", 0.1413, 0.8587, 0.5583]], "relaxed_in": "r²SCAN", "starting_structure": "a calculated one from the Materials Project"}, "values": {"filled_shells": {"Ba 5p": {"electrons_per_atom": 5.9, "centre_eV": -10.49, "lower_mark_eV": -10.9, "upper_mark_eV": -8.1}, "Si 3p": {"electrons_per_atom": 0.9, "centre_eV": -5.01, "lower_mark_eV": -7.8, "upper_mark_eV": -3.1}, "O 2p": {"electrons_per_atom": 5.2, "centre_eV": -2.77, "lower_mark_eV": -6.5, "upper_mark_eV": -0.7}}, "shares_within_0.3_eV_of_the_valence_band_top_percent": {"O 2p": 97, "Ba 5d": 1, "the rest": 2}, "shares_within_0.3_eV_of_the_conduction_band_bottom_percent": {"Si 3p": 17, "O 2p": 8, "Ba 5d": 4, "the rest": 72}, "shares_of_the_highest_filled_state_percent": {"O 2p": 99, "the rest": 1}, "shares_of_the_lowest_empty_state_percent": {"Si 3p": 17, "O 2p": 5, "Ba 5d": 3, "the rest": 75}}, "ground_state": {"method": "r²SCAN", "program": "our DFT code", "energy_above_hull_meV_per_atom": 256, "magnetic_order": "none"}, "notes_on_the_results": {"notes": ["The highest energy at which Ba 5p holds most of the states is −10.01 eV, and the next band begins 0.55 eV above that.", "The rest of the states lies in shells that aren't named, such as most elements' outer s, or in no orbital, as between the atoms. At the conduction-band bottom it is so large that the named shells are a poor description. Most metals' empty p shells aren't projected on, so their neighbours' counts and shares take in part of that weight.", "The remaining notes are on the crystal's structure and ground state.", "The crystal lies 256 meV per atom above another structure of this formula, one from the Materials Project in space group C2/c."]}, "run_times": {"this_property": ["Our DFT code, r²SCAN single point with density of states, 2 runs (15 atoms, 6×6×6 k-mesh, 12×12×12 k-mesh for the density of states): 14 to 15 s each on 16 vCPUs (AMD EPYC).", "Of these, the runs added for the analysis of the shells (methods run: r²SCAN) used 3.7 vCPU-minutes.", "Of these, the runs added for the analysis of the band edges (methods run: r²SCAN) used 4.0 vCPU-minutes.", "A calculation may also rest on runs that weren't added for it."]}}